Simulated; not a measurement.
{"formula": "Li2Cr2TiS6", "space_group": "C2/m", "property": "electric field gradients and quadrupole couplings", "method": {"name": "r²SCAN", "program": "dft", "known_error": "In our tests on 74 crystals, none a known magnet or with a U, 83 quadrupole couplings lay typically 10% from the measured ones, but small ones can be far off, and in four salts with nearly degenerate d orbitals Fe's Mössbauer splittings were mostly 1.6 to 3 times too large."}, "notes": ["The gradients are for atoms at rest. Vzz is the tensor's principal value of largest size. A coupling is the size of eQVzz/h, for the isotope's tabulated quadrupole moment Q (Stone, IAEA, INDC(NDS)-0833, 2021). A site's number counts its element's sites in the structure's order.", "The gradients are those of the magnetic state, whose order, uneven filling of the orbitals or slight distortion can give a site a gradient or an asymmetry that the structure's symmetry forbids. Where it makes a site's atoms differ, the largest is given. An NQR line leaves out the hyperfine field of that order, which would split it.", "The remaining notes are on the crystal's structure and ground state.", "r²SCAN can choose the wrong magnetic order, or give one to a crystal that really has none."], "caution": "Some of these results are doubtful; see the notes after them.", "values": {"sites": {"Li": {"Vzz_1e21_V_per_m2": 0.017, "asymmetry": 0.01, "isotope": "7Li", "quadrupole_coupling_size_MHz": 0.017, "highest_NQR_line_MHz": 0.008}, "Cr": {"Vzz_1e21_V_per_m2": -1.1, "asymmetry": 0.55, "isotope": "53Cr", "quadrupole_coupling_size_MHz": 3.98, "highest_NQR_line_MHz": 2.09}, "Ti": {"Vzz_1e21_V_per_m2": -1.17, "asymmetry": 0.19, "Vzz_axis": "at 13° to its shortest bond (to S)", "isotope": "49Ti", "quadrupole_coupling_size_MHz": 7.01, "highest_NQR_line_MHz": 1.5}, "S1": {"Vzz_1e21_V_per_m2": -2.85, "asymmetry": 0.43, "isotope": "33S", "quadrupole_coupling_size_MHz": 4.78, "highest_NQR_line_MHz": 2.47}, "S2": {"Vzz_1e21_V_per_m2": -2.61, "asymmetry": 0.82, "isotope": "33S", "quadrupole_coupling_size_MHz": 4.38, "highest_NQR_line_MHz": 2.43}}}, "structure": {"cell": {"a": 6.012, "b": 10.333, "c": 6.418, "beta": 108.09}, "sites": [["Li", "4g", 0, 0.1666, 0], ["Cr", "4h", 0, 0.3349, 0.5], ["Ti", "2c", 0, 0, 0.5], ["S", "4i", 0.2572, 0, 0.2733], ["S", "8j", 0.2419, 0.1693, 0.7229]], "relaxed_in": "r²SCAN", "starting_structure": "a calculated one from the Alexandria database"}, "ground_state": {"method": "r²SCAN", "program": "dft", "energy_above_hull_meV_per_atom": 7, "magnetic_order": "antiferromagnetic"}, "notes_on_the_results": {"notes": ["Where the asymmetry is near 1, Vzz's sign and axis say little.", "The remaining notes are on the crystal's structure and ground state.", "Without a U, the gap in r²SCAN of a compound with moments on an open d shell can be several times too narrow."]}, "run_times": {"this_property": ["r²SCAN single point with electric field gradients (22 atoms, 96 k-points, spin-polarised): 38 s on 16 vCPUs (Intel Xeon)."]}}